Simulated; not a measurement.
{"formula": "MoIr3", "space_group": "P6_3/mmc", "property": "pair of antisites", "of": {"defect": "Ir and Mo on each other's sites", "charge": 0}, "method": {"name": "r²SCAN supercell, relaxed in a fixed cell", "program": "dft", "known_error": "It wasn't checked against measurement; in seven tests a larger cell changed it by up to 0.34 eV, and may change it by more where the two atoms aren't neighbours or leave their sites."}, "notes": ["Two nearby atoms of unlike elements, from among Ir and Mo, were exchanged in a supercell of 48 atoms that repeats every 9.5 Å, and all atoms were relaxed in the fixed cell.", "The values leave out spin–orbit coupling."], "values": {"energy_to_exchange_two_nearby_atoms_eV": 1.34}, "structure": {"cell": {"a": 5.502, "c": 4.387}, "sites": [["Mo", "2c", "1/3", "2/3", 0.25], ["Ir", "6h", 0.8336, 0.6672, 0.25]], "relaxed_in": "r²SCAN", "starting_structure": "a measured one from the Crystallography Open Database"}, "ground_state": {"method": "r²SCAN", "program": "dft", "energy_above_hull_meV_per_atom": 0, "magnetic_order": "none"}, "notes_on_the_results": {"notes": ["The cheapest pair is Ir–Mo (2.71 Å), whose exchange takes 1.34 eV.", "The mean distance to the atoms that were nearest to each site goes from 2.73 to 2.72 Å with Mo on Ir's site and from 2.73 to 2.74 Å with Ir on Mo's site.", "A learned potential (PET-OMat) gave DFT its first guesses, and found no other low minimum by pushing the atoms around this pair, leaving aside any in which it goes back. Also relaxed: Ir–Mo (2.75 Å), 0.27 eV higher."]}, "run_times": {"this_property": ["The learned potential PET-OMat, relaxations of a supercell with an antisite pair (48 atoms, 2 defect positions): 18 s on 16 vCPUs (Intel Xeon).", "r²SCAN relaxation in a fixed cell, 3 runs (48 atoms, 25 k-points, 4 steps): 3.1 to 5.0 min each on 16 vCPUs (AMD EPYC), summing to 11 min.", "r²SCAN single point, 5 runs (48 atoms): from 2.8 min to 12 min (both of those: 25 k-points, spin-polarised) on 16 vCPUs, summing to 36 min.", "r²SCAN single point, 2 runs (8 atoms): 4 s (150 k-points) and 17 s (1,296 k-points) on 4 vCPUs (AMD EPYC).", "Together these used 13 vCPU-hours.", "Its runs, timed or not, include those on the perfect crystal."]}}